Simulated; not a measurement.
{"formula": "RbTlGeI4", "space_group": "I4mm", "property": "Bader charges", "method": {"name": "r²SCAN+rVV10, with Bader's analysis of the density", "program": "our DFT code", "known_error": "In our tests on over 100 crystals, our DFT code's and VASP's mean charges of an element differed by 0.01 e in the median, and by about 0.3 e at most, in perchlorates, where our DFT code's match a calculation with all the electrons."}, "notes": ["Sites are numbered by element in the order of the structure's list, and are given only where an element's atoms differ by 0.05 e or more.", "A Bader charge is not an oxidation state: in a salt it's usually smaller, and in an alloy it also counts how the atoms share the space.", "Our own script averages the atoms' charges, and gives any maximum of the density on a bond between two like atoms of a non-metal or metalloid to those atoms.", "The values leave out spin–orbit coupling.", "The remaining notes are on the crystal's structure and ground state.", "Without spin–orbit coupling, the gap in r²SCAN+rVV10 of a halide of Tl or Pb is typically about 10% too narrow.", "With spin–orbit coupling a gap in r²SCAN+rVV10 is usually too narrow, so it needn't be nearer the real one than the gap without."], "structure": {"cell": {"a": 5.752, "c": 17.808}, "sites": [["Rb", "2a", 0, 0, 0], ["Tl", "2a", 0, 0, 0.2759], ["Ge", "2a", 0, 0, 0.6421], ["I", "2a", 0, 0, 0.463], ["I", "2a", 0, 0, 0.8023], ["I", "4b", 0, 0.5, 0.1385]], "relaxed_in": "r²SCAN+rVV10", "starting_structure": "a calculated one from the Alexandria database"}, "values": {"mean_charges_e": {"Rb": 0.85, "Tl": 0.67, "Ge": 0.73, "I": -0.56}, "charges_of_unlike_sites_e": {"I1": -0.67, "I2": -0.58, "I3": -0.5}, "mean_basin_volumes_Å3": {"Rb": 31.3, "Tl": 36.8, "Ge": 18.1, "I": 50.2}}, "ground_state": {"method": "r²SCAN+rVV10", "program": "our DFT code", "energy_above_hull_meV_per_atom": 62, "magnetic_order": "none"}, "notes_on_the_results": {"notes": ["The basins leave out 3% of the cell, where the density is under 0.001 electrons per bohr³."]}, "run_times": {"this_property": ["Our DFT code, r²SCAN+rVV10 single point with Bader charges (7 atoms, 147 k-points): 34 s on 4 vCPUs (Intel Xeon)."]}}